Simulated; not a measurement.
{"formula": "CdPdF6", "space_group": "R-3", "property": "point defect", "of": {"defect": "Cd vacancy"}, "method": {"name": "HSE06 supercell at one k-point, with the atoms held where r²SCAN left them after a search in PBEsol, and corrected for its size", "program": "VASP 6.6.1, with our DFT code for the band gap and the permittivities, and pydefect 0.10.1 for the correction"}, "notes": ["Charges from +2 to −2 were calculated, in a supercell of 64 atoms whose images lie 10.2 Å apart. There, at one mean-value k-point, away from Γ, VASP relaxed 26 defect structures with PBEsol, and then, with r²SCAN, the best at each charge that the defect held. A relaxation stops, often at its first step in the second functional, once it is predicted to gain under 4 meV more in the first or 8 meV in the second, and that gain is counted. One that runs out of steps may have up to 50 meV left. The size correction (after Kumagai and Oba) uses a static permittivity of 5.4 to 6.2 by axis.", "The remaining notes are on the crystal's structure and ground state.", "In our tests on compounds of Rh, Ir, Pd, Pt or Au with oxygen or a halogen, the gap in r²SCAN was typically 30 to 50% narrower than HSE06's, which may itself be too wide."], "caution": "Some of these results are doubtful; see the notes after them.", "structure": {"cell": {"a": 5.085, "c": 14.476}, "sites": [["Cd", "3a", 0, 0, 0], ["Pd", "3b", 0, 0, 0.5], ["F", "18f", 0.0217, 0.3673, 0.0892]], "relaxed_in": "r²SCAN", "starting_structure": "a calculated one from the Materials Project"}, "values": {"stable_charges": null, "transition_levels": null}, "ground_state": {"method": "r²SCAN", "program": "our DFT code", "energy_above_hull_meV_per_atom": 0, "magnetic_order": "none"}, "notes_on_the_results": {"notes": ["VASP then ran HSE06 on five of the defect's structures and on the perfect cell, with the atoms held. Those are the states that were stable in r²SCAN or might become so, and the hybrid hasn't tested any other charge. The valence-band top is the perfect cell's highest level, moved by r²SCAN's step from its k-point to the true top, and the gap of 4.1 eV is HSE06's by our DFT code.", "Its levels in HSE06 aren't settled, since not every run finished soundly.", "Counting from the valence-band top, the study from r²SCAN's energies, in the same gap, has (0/−1) at 1.69 eV; (−1/−2) at 2.31 eV.", "These further numbers aren't settled. By HSE06's own states, at −1 and −2, (−1/−2) lies 1.31 eV above the valence-band top."], "on_the_method": {"known_error": "This sort of defect wasn't checked systematically, but donors' levels deeper than 0.1 eV were 0.3 eV from measured ones on average, and anion vacancies' 0.5 eV."}}, "run_times": {"this_property": ["Our DFT code, r²SCAN single point (8 atoms, 98 k-points): 5 s on 4 vCPUs (Intel Xeon).", "Our DFT code, HSE06 single point with band energies (8 atoms, 98 k-points, bands at 1 k-point): 40 s on 16 vCPUs (Intel Xeon).", "Our DFT code, r²SCAN single point with band energies (8 atoms, 196 k-points, bands at 4 k-points): 10 s on 4 vCPUs (Intel Xeon).", "Our DFT code, r²SCAN DFPT Γ-point phonons, permittivity and Born charges with their ground state (8 atoms, 162 k-points, further k-points of its own for the field's response): 20 s on 16 vCPUs (Intel Xeon).", "pydefect, finite-size charge corrections, 30 runs: 1 to 3 s each on 4 vCPUs, summing to 71 s.", "Its runs, timed or not, include those on the perfect crystal, and the semilocal search for the defect's structures."]}}